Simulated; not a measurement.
{"formula": "NaMnP", "space_group": "P4/nmm", "property": "magnetocrystalline anisotropy and orbital moments", "method": {"name": "r²SCAN with spin–orbit coupling, in the projected form, by second variation", "program": "dft", "known_error": "On insulators with first-row d³ or high-spin d⁵ ions in our tests, it missed the measured anisotropy by up to 0.35 meV per magnetic atom. On eight of those in the DFT code, second variation missed by up to 0.13 meV, which was half of that crystal's measured value, and gave the wrong sign for one with a tiny anisotropy. r²SCAN has no unique form for spins that can tilt. On 60 random magnets with small cells, in the DFT code but with older PAW data and coarser k-meshes, the spin–orbit part in its multicollinear form, which we trust less, differed from the projected form's by a median of 21%, and had the other sign for 6. In the projected form, second variation came within 10% of self-consistent runs for 56 of the 58 of those that had both."}, "notes": ["In the calculated order, spins are opposed in all of the Mn–Mn pairs at 2.87 Å and in none at 4.06 Å. The real crystal's pattern can be another.", "The anisotropy is for 0 K, and includes the dipolar energy. We haven't tested the orbital moments against measurements.", "The remaining notes are on the crystal's structure and ground state.", "r²SCAN can choose the wrong magnetic order, or give one to a crystal that really has none."], "caution": "Some of these results are doubtful; see the notes after them.", "structure": {"origin_choice": 2, "cell": {"a": 4.056, "c": 6.827}, "sites": [["Na", "2c", 0.25, 0.25, 0.3593], ["Mn", "2a", 0.75, 0.25, 0], ["P", "2c", 0.25, 0.25, 0.7962]], "relaxed_in": "r²SCAN", "starting_structure": "a calculated one from the Materials Project"}, "values": {"anisotropy_constant_MJ_per_m3": 0.39, "anisotropy_energy_meV_per_magnetic_atom": 0.14, "easy_axis": "c", "direction_is_clear_of_the_known_error": false, "orbital_moments_μB": {"spins along c": {"Mn": 0.007}, "spins along a": {"Mn": 0.007}}}, "ground_state": {"method": "r²SCAN", "program": "dft", "energy_above_hull_meV_per_atom": 0, "magnetic_order": "antiferromagnetic"}, "notes_on_the_results": {"notes": ["Spin–orbit coupling is added to the collinear state by second variation. In r²SCAN the spin moments within atomic spheres are Mn ±3.76 μB. Without spin–orbit coupling, and on a rough k-mesh, the gap is about 0.9 eV.", "The easy axis comes out as c. Spins at right angles to it, along a, cost 0.138 meV per magnetic atom more, so K = 0.394 MJ/m³. In our tests on insulators semilocal functionals have missed by as much as this K, so which direction is easiest is in some doubt.", "In meV per magnetic atom, the energy along a less that along c is made of +0.067 from spin–orbit coupling in second variation and +0.070 from the dipolar fields between the atoms (without a sample's shape). Half the change in each element's spin–orbit energy is Na +0.000, Mn +0.059, P +0.008. That splits what two elements cause together equally between them, and would add up to the first part if second order were exact.", "Orbital moments are means over a site's atoms, projected on orthogonalised (Löwdin) atomic orbitals, in second variation, and positive where parallel to the atom's spin.", "The dipolar part is summed over the spin density of the run without spin–orbit coupling. It leaves out each atom's field on itself, taking an atom to be all the points that lie nearest to it. With touching spheres as the atoms, it would be +0.073 meV per magnetic atom, in place of +0.070.", "In its projected form, r²SCAN sees the spin density only along the direction that is being tested, so a tilt of the spins away from that direction has no exchange field.", "The finest k-mesh has 1,024 points, with a smearing of 0.05 eV. The directions are compared by their free energies at that smearing. The PAW data and the cutoff, of 528 eV, are the defaults of the DFT code.", "The remaining notes are on the crystal's structure and ground state.", "Without a U, the gap in r²SCAN of a compound with moments on an open d shell can be several times too narrow."]}, "run_times": {"this_property": ["r²SCAN single point (6 atoms, 128 k-points, spin-polarised): 12 s on 4 vCPUs (Intel Xeon).", "NumPy and SciPy, dipolar sum over the spin density: 3 s on 4 vCPUs (Intel Xeon).", "r²SCAN single point with force-theorem magnetic anisotropy, continued from the converged state, 2 runs (6 atoms, 128 k-points, spin-polarised): 22 s and 51 s (1,024-point k-mesh for the non-self-consistent bands) on 4 vCPUs (Intel Xeon).", "Together these used 5.9 vCPU-minutes."]}}